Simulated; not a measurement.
{"series": "A molecule parts over two of the surface's atoms (the proton's relay: none; the surface: fluorinated anatase TiO₂(001), with 4.7 terminal F per nm²; the atoms to which its halves are drawn: Ti and O)", "what_changes": "the etchant", "about": "These values are gathered from the members' own records, and the series may have further members that aren't given here. A pair of members is compared in the methods that have both. The methods disagree on it if two put it in opposite orders, each by more than any stated margin, and it's otherwise too close to tell if one is within that margin. Signs are counted likewise. A percentage is null where the mean size is within the margin. Agreement between methods doesn't show that they're right.", "quantities": [{"quantity": "the barrier from the lowest earlier minimum on the surface to the saddle, in eV", "methods_and_checks": ["Plane-wave PAW DFT on slabs in the DFT code, with no zero-point terms. A learned potential proposed the structures, r²SCAN+rVV10 converged them, and any other method is a single point on those. This sort of step hasn't been checked against measurements. Where 17 saddles from the same search were set against experiments, mostly for small molecules on silicon and metals, r²SCAN+rVV10's energy from the gas was off by 0.38 eV on average (70% of their mean size), and too low in 16. RPBE has no dispersion term, so can put a state that dispersion binds, as it does a large adsorbed molecule, far too high. The methods' agreement is therefore also counted without it."], "members": [{"member": "HBr", "note": "Its own record lists a doubt. It counts from an adsorbed form off the path, and 0.21 eV of it in r²SCAN+rVV10 is only the rise from there to the path's start. Its path starts after some of the surface's atoms have changed their bonds, whose barrier wasn't calculated.", "r²SCAN+rVV10": 0.35, "HSE06-D3(BJ)": 0.32, "rev-vdW-DF2": 0.31, "RPBE": 0.2, "ωB97M-V": 0.38}, {"member": "HCl", "note": "Its own record lists a doubt. It counts from an adsorbed form off the path, and 0.20 eV of it in r²SCAN+rVV10 is only the rise from there to the path's start.", "r²SCAN+rVV10": 0.36, "HSE06-D3(BJ)": 0.3, "rev-vdW-DF2": 0.34, "RPBE": 0.26, "ωB97M-V": 0.39}, {"member": "HF", "note": "Its own record lists a doubt. It counts from an adsorbed form off the path, and 0.30 eV of it in r²SCAN+rVV10 is only the rise from there to the path's start.", "r²SCAN+rVV10": 0.32, "HSE06-D3(BJ)": 0.24, "rev-vdW-DF2": 0.29, "RPBE": 0.18, "ωB97M-V": 0.33}], "agreement": {"margin": 0.03, "all methods but RPBE": {"on_each_member's_sign": {"agree": 3, "disagree": 0}, "on_each_pair's_order": {"agree": 1, "disagree": 0, "too_close_to_tell": 2}}, "all methods": {"on_each_member's_sign": {"agree": 3, "disagree": 0}, "on_each_pair's_order": {"agree": 1, "disagree": 0, "too_close_to_tell": 2}}, "HSE06-D3(BJ) against r²SCAN+rVV10": {"on_each_member's_sign": {"agree": 3, "disagree": 0}, "on_each_pair's_order": {"agree": 1, "disagree": 0, "too_close_to_tell": 2}, "mean_difference": -0.0567, "mean_absolute_difference_as_percent_of_the_mean_size": 16.5, "mean_absolute_difference_in_changes_between_members_as_percent_of_their_mean_size": null}, "rev-vdW-DF2 against r²SCAN+rVV10": {"on_each_member's_sign": {"agree": 3, "disagree": 0}, "on_each_pair's_order": {"agree": 1, "disagree": 0, "too_close_to_tell": 2}, "mean_difference": -0.03, "mean_absolute_difference_as_percent_of_the_mean_size": 8.7, "mean_absolute_difference_in_changes_between_members_as_percent_of_their_mean_size": null}, "ωB97M-V against r²SCAN+rVV10": {"on_each_member's_sign": {"agree": 3, "disagree": 0}, "on_each_pair's_order": {"agree": 1, "disagree": 0, "too_close_to_tell": 2}, "mean_difference": 0.0233, "mean_absolute_difference_as_percent_of_the_mean_size": 6.8, "mean_absolute_difference_in_changes_between_members_as_percent_of_their_mean_size": null}, "RPBE against r²SCAN+rVV10": {"on_each_member's_sign": {"agree": 3, "disagree": 0}, "on_each_pair's_order": {"agree": 1, "disagree": 0, "too_close_to_tell": 2}, "mean_difference": -0.13, "mean_absolute_difference_as_percent_of_the_mean_size": 37.9, "mean_absolute_difference_in_changes_between_members_as_percent_of_their_mean_size": null}}}, {"quantity": "the largest rise on the whole way from the reactants to the products, any desorption included, in eV", "methods_and_checks": ["Plane-wave PAW DFT on slabs in the DFT code, with no zero-point terms. A learned potential proposed the structures, r²SCAN+rVV10 converged them, and any other method is a single point on those. This sort of step hasn't been checked against measurements. Where 17 saddles from the same search were set against experiments, mostly for small molecules on silicon and metals, r²SCAN+rVV10's energy from the gas was off by 0.38 eV on average (70% of their mean size), and too low in 16. RPBE has no dispersion term, so can put a state that dispersion binds, as it does a large adsorbed molecule, far too high. The methods' agreement is therefore also counted without it."], "members": [{"member": "HBr", "note": "Its own record lists a doubt. It counts from an adsorbed form off the path, and 0.21 eV of it in r²SCAN+rVV10 is only the rise from there to the path's start. Its path starts after some of the surface's atoms have changed their bonds, whose barrier wasn't calculated.", "r²SCAN+rVV10": 0.35, "HSE06-D3(BJ)": 0.32, "rev-vdW-DF2": 0.31, "RPBE": 0.62, "ωB97M-V": 0.38}, {"member": "HCl", "note": "Its own record lists a doubt. It counts from an adsorbed form off the path, and 0.20 eV of it in r²SCAN+rVV10 is only the rise from there to the path's start.", "r²SCAN+rVV10": 0.36, "HSE06-D3(BJ)": 0.3, "rev-vdW-DF2": 0.34, "RPBE": 0.63, "ωB97M-V": 0.39}, {"member": "HF", "note": "Its own record lists a doubt. It counts from an adsorbed form off the path, and 0.30 eV of it in r²SCAN+rVV10 is only the rise from there to the path's start.", "r²SCAN+rVV10": 0.32, "HSE06-D3(BJ)": 0.24, "rev-vdW-DF2": 0.29, "RPBE": 0.38, "ωB97M-V": 0.33}], "agreement": {"margin": 0.03, "all methods but RPBE": {"on_each_member's_sign": {"agree": 3, "disagree": 0}, "on_each_pair's_order": {"agree": 1, "disagree": 0, "too_close_to_tell": 2}}, "all methods": {"on_each_member's_sign": {"agree": 3, "disagree": 0}, "on_each_pair's_order": {"agree": 1, "disagree": 0, "too_close_to_tell": 2}}, "HSE06-D3(BJ) against r²SCAN+rVV10": {"on_each_member's_sign": {"agree": 3, "disagree": 0}, "on_each_pair's_order": {"agree": 1, "disagree": 0, "too_close_to_tell": 2}, "mean_difference": -0.0567, "mean_absolute_difference_as_percent_of_the_mean_size": 16.5, "mean_absolute_difference_in_changes_between_members_as_percent_of_their_mean_size": null}, "rev-vdW-DF2 against r²SCAN+rVV10": {"on_each_member's_sign": {"agree": 3, "disagree": 0}, "on_each_pair's_order": {"agree": 1, "disagree": 0, "too_close_to_tell": 2}, "mean_difference": -0.03, "mean_absolute_difference_as_percent_of_the_mean_size": 8.7, "mean_absolute_difference_in_changes_between_members_as_percent_of_their_mean_size": null}, "ωB97M-V against r²SCAN+rVV10": {"on_each_member's_sign": {"agree": 3, "disagree": 0}, "on_each_pair's_order": {"agree": 1, "disagree": 0, "too_close_to_tell": 2}, "mean_difference": 0.0233, "mean_absolute_difference_as_percent_of_the_mean_size": 6.8, "mean_absolute_difference_in_changes_between_members_as_percent_of_their_mean_size": null}, "RPBE against r²SCAN+rVV10": {"on_each_member's_sign": {"agree": 3, "disagree": 0}, "on_each_pair's_order": {"agree": 1, "disagree": 0, "too_close_to_tell": 2}, "mean_difference": 0.2, "mean_absolute_difference_as_percent_of_the_mean_size": 58.3, "mean_absolute_difference_in_changes_between_members_as_percent_of_their_mean_size": null}}}, {"quantity": "the saddle's energy from the gas, in eV", "methods_and_checks": ["Plane-wave PAW DFT on slabs in the DFT code, with no zero-point terms. A learned potential proposed the structures, r²SCAN+rVV10 converged them, and any other method is a single point on those. This sort of step hasn't been checked against measurements. Where 17 saddles from the same search were set against experiments, mostly for small molecules on silicon and metals, r²SCAN+rVV10's energy from the gas was off by 0.38 eV on average (70% of their mean size), and too low in 16. RPBE has no dispersion term, so can put a state that dispersion binds, as it does a large adsorbed molecule, far too high. The methods' agreement is therefore also counted without it."], "members": [{"member": "HBr", "note": "Its own record lists a doubt. Its path starts after some of the surface's atoms have changed their bonds, whose barrier wasn't calculated.", "r²SCAN+rVV10": -0.11, "HSE06-D3(BJ)": 0.01, "rev-vdW-DF2": 0.01, "RPBE": 0.62, "ωB97M-V": 0.06}, {"member": "HCl", "note": "Its own record lists a doubt.", "r²SCAN+rVV10": -0.11, "HSE06-D3(BJ)": 0.01, "rev-vdW-DF2": 0.02, "RPBE": 0.63, "ωB97M-V": 0.03}, {"member": "HF", "note": "Its own record lists a doubt.", "r²SCAN+rVV10": -0.33, "HSE06-D3(BJ)": -0.11, "rev-vdW-DF2": -0.17, "RPBE": 0.38, "ωB97M-V": -0.21}], "agreement": {"margin": 0.03, "all methods but RPBE": {"on_each_member's_sign": {"agree": 1, "disagree": 1, "too_close_to_tell": 1}, "on_each_pair's_order": {"agree": 2, "disagree": 0, "too_close_to_tell": 1}}, "all methods": {"on_each_member's_sign": {"agree": 0, "disagree": 3}, "on_each_pair's_order": {"agree": 2, "disagree": 0, "too_close_to_tell": 1}}, "HSE06-D3(BJ) against r²SCAN+rVV10": {"on_each_member's_sign": {"agree": 1, "disagree": 0, "too_close_to_tell": 2}, "on_each_pair's_order": {"agree": 2, "disagree": 0, "too_close_to_tell": 1}, "mean_difference": 0.153, "mean_absolute_difference_as_percent_of_the_mean_size": 83.6, "mean_absolute_difference_in_changes_between_members_as_percent_of_their_mean_size": 45.5}, "rev-vdW-DF2 against r²SCAN+rVV10": {"on_each_member's_sign": {"agree": 1, "disagree": 0, "too_close_to_tell": 2}, "on_each_pair's_order": {"agree": 2, "disagree": 0, "too_close_to_tell": 1}, "mean_difference": 0.137, "mean_absolute_difference_as_percent_of_the_mean_size": 74.5, "mean_absolute_difference_in_changes_between_members_as_percent_of_their_mean_size": 18.2}, "ωB97M-V against r²SCAN+rVV10": {"on_each_member's_sign": {"agree": 1, "disagree": 1, "too_close_to_tell": 1}, "on_each_pair's_order": {"agree": 2, "disagree": 0, "too_close_to_tell": 1}, "mean_difference": 0.143, "mean_absolute_difference_as_percent_of_the_mean_size": 78.2, "mean_absolute_difference_in_changes_between_members_as_percent_of_their_mean_size": 22.7}, "RPBE against r²SCAN+rVV10": {"on_each_member's_sign": {"agree": 0, "disagree": 3}, "on_each_pair's_order": {"agree": 2, "disagree": 0, "too_close_to_tell": 1}, "mean_difference": 0.727, "mean_absolute_difference_as_percent_of_the_mean_size": 396.4, "mean_absolute_difference_in_changes_between_members_as_percent_of_their_mean_size": 13.6}}}, {"quantity": "the adsorption energy, in eV", "methods_and_checks": ["Plane-wave PAW DFT on slabs in the DFT code, with no zero-point terms. A learned potential proposed the structures, r²SCAN+rVV10 converged them, and any other method is a single point on those. This sort of step hasn't been checked against measurements. Where 17 saddles from the same search were set against experiments, mostly for small molecules on silicon and metals, r²SCAN+rVV10's energy from the gas was off by 0.38 eV on average (70% of their mean size), and too low in 16. RPBE has no dispersion term, so can put a state that dispersion binds, as it does a large adsorbed molecule, far too high. The methods' agreement is therefore also counted without it."], "members": [{"member": "HBr", "note": "Its own record lists a doubt. Its path starts after some of the surface's atoms have changed their bonds, whose barrier wasn't calculated.", "r²SCAN+rVV10": -0.46, "HSE06-D3(BJ)": -0.31, "rev-vdW-DF2": -0.3, "RPBE": 0.42, "ωB97M-V": -0.32}, {"member": "HCl", "note": "Its own record lists a doubt.", "r²SCAN+rVV10": -0.47, "HSE06-D3(BJ)": -0.29, "rev-vdW-DF2": -0.32, "RPBE": 0.37, "ωB97M-V": -0.36}, {"member": "HF", "note": "Its own record lists a doubt.", "r²SCAN+rVV10": -0.66, "HSE06-D3(BJ)": -0.35, "rev-vdW-DF2": -0.46, "RPBE": 0.2, "ωB97M-V": -0.54}], "agreement": {"margin": 0.03, "all methods but RPBE": {"on_each_member's_sign": {"agree": 3, "disagree": 0}, "on_each_pair's_order": {"agree": 2, "disagree": 0, "too_close_to_tell": 1}}, "all methods": {"on_each_member's_sign": {"agree": 0, "disagree": 3}, "on_each_pair's_order": {"agree": 2, "disagree": 0, "too_close_to_tell": 1}}, "HSE06-D3(BJ) against r²SCAN+rVV10": {"on_each_member's_sign": {"agree": 3, "disagree": 0}, "on_each_pair's_order": {"agree": 2, "disagree": 0, "too_close_to_tell": 1}, "mean_difference": 0.213, "mean_absolute_difference_as_percent_of_the_mean_size": 40.3, "mean_absolute_difference_in_changes_between_members_as_percent_of_their_mean_size": 80.0}, "rev-vdW-DF2 against r²SCAN+rVV10": {"on_each_member's_sign": {"agree": 3, "disagree": 0}, "on_each_pair's_order": {"agree": 2, "disagree": 0, "too_close_to_tell": 1}, "mean_difference": 0.17, "mean_absolute_difference_as_percent_of_the_mean_size": 32.1, "mean_absolute_difference_in_changes_between_members_as_percent_of_their_mean_size": 25.0}, "ωB97M-V against r²SCAN+rVV10": {"on_each_member's_sign": {"agree": 3, "disagree": 0}, "on_each_pair's_order": {"agree": 2, "disagree": 0, "too_close_to_tell": 1}, "mean_difference": 0.123, "mean_absolute_difference_as_percent_of_the_mean_size": 23.3, "mean_absolute_difference_in_changes_between_members_as_percent_of_their_mean_size": 15.0}, "RPBE against r²SCAN+rVV10": {"on_each_member's_sign": {"agree": 0, "disagree": 3}, "on_each_pair's_order": {"agree": 2, "disagree": 0, "too_close_to_tell": 1}, "mean_difference": 0.86, "mean_absolute_difference_as_percent_of_the_mean_size": 162.3, "mean_absolute_difference_in_changes_between_members_as_percent_of_their_mean_size": 20.0}}}, {"quantity": "the reaction energy, in eV", "methods_and_checks": ["Plane-wave PAW DFT on slabs in the DFT code, with no zero-point terms. A learned potential proposed the structures, r²SCAN+rVV10 converged them, and any other method is a single point on those. This sort of step hasn't been checked against measurements. Where 17 saddles from the same search were set against experiments, mostly for small molecules on silicon and metals, r²SCAN+rVV10's energy from the gas was off by 0.38 eV on average (70% of their mean size), and too low in 16. RPBE has no dispersion term, so can put a state that dispersion binds, as it does a large adsorbed molecule, far too high. The methods' agreement is therefore also counted without it."], "members": [{"member": "HBr", "note": "Its own record lists a doubt. Its path starts after some of the surface's atoms have changed their bonds, whose barrier wasn't calculated. Its path ends as Br (on 1 Ti) + H (on 1 O), with the surface's Ti102–F109 formed.", "r²SCAN+rVV10": -0.85, "HSE06-D3(BJ)": -0.75, "rev-vdW-DF2": -0.62, "RPBE": 0.04, "ωB97M-V": -0.74}, {"member": "HCl", "note": "Its own record lists a doubt. Its path ends as Cl (on 1 Ti) + H (on 1 O), with the surface's Ti100–F112 formed. It's to the lowest product found, which is at another bond or site than the path. The path's own is -0.68 eV in r²SCAN+rVV10. The lowest product also has Ti100–F112 formed, which its energy includes.", "r²SCAN+rVV10": -0.75, "HSE06-D3(BJ)": -0.67, "rev-vdW-DF2": -0.54, "RPBE": 0.08, "ωB97M-V": -0.7}, {"member": "HF", "note": "Its own record lists a doubt. Its path ends as F (on 1 Ti) + H (on 1 O), with the surface's Ti100–F112 formed. It's to the lowest product found, which is at another bond or site than the path. The path's own is -0.92 eV in r²SCAN+rVV10. The lowest product also has Ti102–F109 formed, which its energy includes.", "r²SCAN+rVV10": -1.06, "HSE06-D3(BJ)": -0.79, "rev-vdW-DF2": -0.82, "RPBE": -0.31, "ωB97M-V": -1.0}], "agreement": {"margin": 0.03, "all methods but RPBE": {"on_each_member's_sign": {"agree": 3, "disagree": 0}, "on_each_pair's_order": {"agree": 3, "disagree": 0}}, "all methods": {"on_each_member's_sign": {"agree": 1, "disagree": 2}, "on_each_pair's_order": {"agree": 3, "disagree": 0}}, "HSE06-D3(BJ) against r²SCAN+rVV10": {"on_each_member's_sign": {"agree": 3, "disagree": 0}, "on_each_pair's_order": {"agree": 3, "disagree": 0}, "mean_difference": 0.15, "mean_absolute_difference_as_percent_of_the_mean_size": 16.9, "mean_absolute_difference_in_changes_between_members_as_percent_of_their_mean_size": 61.3}, "rev-vdW-DF2 against r²SCAN+rVV10": {"on_each_member's_sign": {"agree": 3, "disagree": 0}, "on_each_pair's_order": {"agree": 3, "disagree": 0}, "mean_difference": 0.227, "mean_absolute_difference_as_percent_of_the_mean_size": 25.6, "mean_absolute_difference_in_changes_between_members_as_percent_of_their_mean_size": 9.7}, "ωB97M-V against r²SCAN+rVV10": {"on_each_member's_sign": {"agree": 3, "disagree": 0}, "on_each_pair's_order": {"agree": 3, "disagree": 0}, "mean_difference": 0.0733, "mean_absolute_difference_as_percent_of_the_mean_size": 8.3, "mean_absolute_difference_in_changes_between_members_as_percent_of_their_mean_size": 19.4}, "RPBE against r²SCAN+rVV10": {"on_each_member's_sign": {"agree": 1, "disagree": 2}, "on_each_pair's_order": {"agree": 3, "disagree": 0}, "mean_difference": 0.823, "mean_absolute_difference_as_percent_of_the_mean_size": 92.9, "mean_absolute_difference_in_changes_between_members_as_percent_of_their_mean_size": 45.2}}}]}